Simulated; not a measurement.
{"step": "NHNH* → NHN* + H*", "face": "Ir(111)", "about": "Part of a network of reactions for the thermal atomic layer deposition of Ir on itself. The slab was cut from the crystal at rev-vdW-DF2's lattice (a = 3.859 Å), and is 11.1 Å thick, with its lowest 67% of atoms held. In rev-vdW-DF2's tests of this slab with Cl, CO and an adatom, a finer k-mesh than the energies' moved an energy of adsorption by up to 0.02 eV (1.0%), a wider cell (where the site was the same) by 0.05 eV (2.3%), and more held layers by 0.06 eV (2.9%), where the percentages are of those energies' mean size.", "method": "Plane-wave PAW DFT in our DFT code. rev-vdW-DF2 made the structures and vibrations, from starts that learned potentials proposed, and r²SCAN+rVV10, optB88-vdW and RPBE are single points on those structures. optB88-vdW is close kin to rev-vdW-DF2, so their agreement shows little, and RPBE has no dispersion, so it binds large fragments too weakly. A star marks what is adsorbed. Each fragment is alone in its cell on a clean face, where a film that grows is crowded and rough. Energies are electronic, with no zero-point energy unless they say so. The slab is Ir96, with its lowest 64 atoms held, in a cell of 1.03 nm² by 27.5 Å, with a dipole correction. Its k-mesh is 2×2 shifted for structures and 3×3 shifted for energies, which are extrapolated from a Gaussian smearing of 0.2 eV. Each energy had a search for lower electronic states. rev-vdW-DF2's also tested for a magnet, and the other methods have spin only where it found one. Wavenumbers are with the slab held still, so by the reduced mass the stretch of a bond to one of its atoms is too low, by up to about half where that atom is much the lighter. Reactants and products are each at their lowest found, and apart, from runs that aren't among those timed here. Free molecules and solids were relaxed in rev-vdW-DF2 too, in cells and meshes of their own, and each method has one cutoff for them and the slab. Atoms count as bonded within 1.22 times the sum of their covalent radii plus 0.1 Å, and hollows of different stacking aren't told apart.", "search": "The learned potential PET-MAD began 18 scans and 40 guesses with the bonds half made, and refined the lowest, which it also tried at 24 other places. Another learned potential climbed from 32 copies of the lowest tops. DFT tried 2 of the lowest paths, and a lower one may exist. Moves between sites and conformers are taken to be faster than the step. One calculator jumped between all these structures, which is the likely cause of any warning on its trajectory's energy.", "known_errors": ["Against 15 barriers of small molecules on Ru, Rh, Ir and NiAl, derived from measurements (three are those of functionals that match molecular beams, one of them RPBE), the mean absolute error was 0.41 eV (46% of the mean size) in rev-vdW-DF2, 0.50 (55%) in r²SCAN+rVV10, 0.35 (39%) in optB88-vdW and 0.16 (18%) in RPBE. On average rev-vdW-DF2 put the 7 from the gas 0.56 eV (77%) too low, the 5 splittings on the surface 0.29 eV (31%) too low and the 3 recombinations 0.28 eV (22%) too high. In rev-vdW-DF2, 29 differences between them of over 0.2 eV (0.87 on average) were 58% off, and 86% had the right sign. So rev-vdW-DF2 missed our pass mark (0.2 eV and 25%, with differences under 50% off and 85% right in sign). RPBE met it. Trends between faces are barely tested. No measured case had a halogen, a precursor or a large ligand, or was on Mo or a silicide.", "A random 162 steps were searched again on PET-MAD alone, about three times as hard and from another seed. In rev-vdW-DF2 its top was over 0.1 eV lower (about 14% of a typical barrier) in 24, and that much higher in 11. Only 10 of the lower ones were converged saddles that lead to the products, and those were at most 0.5 eV lower.", "As a test of the program alone, VASP made r²SCAN+rVV10 single points on the same structures for 1099 steps of smaller fragments without spin. Its barriers differed from our DFT code's by a mean 0.004 eV (0.6% of their mean size), and by at most 0.03."], "outcome": "The top is a saddle that was converged on DFT's forces, with a negative curvature along its mode. DFT relaxations from its two sides gave the structures before and after it. Those could stop at 0.05 eV/Å, so either may be a shelf and no true minimum.", "top_above_the_reactants_eV": {"rev-vdW-DF2": 0.87, "r²SCAN+rVV10": 0.9, "optB88-vdW": 0.88, "RPBE": 0.89, "range": "0.03 eV, 3% of their mean size (0.03 eV without RPBE)"}, "top_above_the_free_molecule_eV": {"rev-vdW-DF2": -1.28, "r²SCAN+rVV10": -1.51, "optB88-vdW": -1.18, "RPBE": -0.39, "range": "1.12 eV, 103% of their mean size (0.33 eV without RPBE)", "signs": "agree"}, "reaction_energy_eV": {"rev-vdW-DF2": -0.06, "r²SCAN+rVV10": -0.12, "optB88-vdW": -0.09, "RPBE": -0.11, "range": "0.06 eV, of values near zero (0.06 eV without RPBE)", "signs": "agree"}, "rates": {"about": "By transition-state theory, at kT/h over the highest in free energy of the top and the two sides, with no tunnelling, diffusion or count of equivalent paths. Where two fragments meet, a constant is per site, and is to be multiplied by both coverages. The adsorbate's atoms vibrate harmonically on a rigid slab, with imaginary modes and those under 50 cm⁻¹ raised to that, which understates the entropy of what is loosely bound.", "°C": [200, 300, 400], "forward": {"rev-vdW-DF2_zero_point_change_to_the_top_eV": -0.18, "rev-vdW-DF2_prefactor_over_the_top_at_300_°C_per_s": "6.4e+12", "log10_rate_constant_per_s": {"rev-vdW-DF2": [5.4, 6.8, 7.7], "r²SCAN+rVV10": [5.1, 6.5, 7.5], "optB88-vdW": [5.3, 6.7, 7.6], "RPBE": [5.2, 6.6, 7.5], "range": [0.3, 0.3, 0.2], "range_without_RPBE": [0.3, 0.3, 0.2]}}, "backward": {"rev-vdW-DF2_zero_point_change_to_the_top_eV": -0.05, "rev-vdW-DF2_prefactor_over_the_top_at_300_°C_per_s": "4.5e+12", "log10_rate_constant_per_s": {"rev-vdW-DF2": [3.2, 4.9, 6.1], "r²SCAN+rVV10": [2.3, 4.2, 5.4], "optB88-vdW": [2.8, 4.5, 5.7], "RPBE": [2.5, 4.3, 5.6], "range": [0.9, 0.7, 0.7], "range_without_RPBE": [0.9, 0.7, 0.7]}}, "from_the_gas": {"about": "Of an ideal gas that is trapped at every collision, and then either leaves or takes this step, on 15 sites a nm².", "collisions_per_site_and_s_at_10_Pa": [15000.0, 13000.0, 12000.0], "log10_chance_per_collision": {"rev-vdW-DF2": [0.0, 0.0, 0.0], "r²SCAN+rVV10": [0.0, 0.0, 0.0], "optB88-vdW": [0.0, 0.0, 0.0], "RPBE": [-0.1, -0.3, -0.7], "range": [0.1, 0.3, 0.7], "range_without_RPBE": [0.0, 0.0, 0.0]}}}, "in_rev-vdW-DF2": {"apart": {"NHNH*": "N to 1 Ir (×2)", "H*": "H to 1 Ir", "NHN*": "N to 1 Ir (×2)"}, "along_the_path": {"before": {"eV_against_the_top_on_the_structures_mesh": -0.91, "parting_N3–H4_Å": 1.03, "bonded": "N to 1 Ir (×2)"}, "top": {"eV_against_the_top_on_the_structures_mesh": 0.0, "parting_N3–H4_Å": 1.34, "bonded": "N to 1 Ir (×2); H to 1 Ir"}, "after": {"eV_against_the_top_on_the_structures_mesh": -0.88, "parting_N3–H4_Å": 2.78, "bonded": "N to 1 Ir (×2); H to 1 Ir"}}, "at_the_top": {"bonds_to_the_slab_Å": {"N1–Ir(s)": [2.02], "N3–Ir(s)": [2.04], "H4–Ir(s)": [1.82]}, "own_bonds_Å": {"N1–H2": 1.03, "N1–N3": 1.3, "N3–H4": 1.34}, "bader_charge_e": -0.31, "bader_charges_e": {"N1": -0.51, "H2": 0.4, "N3": -0.35, "H4": 0.14}, "work_function_eV": {"clean": 5.75, "with_it": 5.29}, "d_band_centre_of_the_bonded_atoms_when_clean_eV": -2.13, "largest_move_of_a_slab_atom_Å": 0.13, "wavenumbers_cm-1": "1093i 178 278 355 451 479 650 954 1221 1259 1275 3290", "structure_Å": "N1 0.00 0.00 1.97; H2 -0.04 -0.67 2.76; N3 -1.00 0.83 1.91; H4 -2.12 0.12 1.70; Ir(s) 0.46 -0.56 0.09; Ir(s) -0.97 1.82 0.13; Ir(s) -2.40 -0.55 0.03"}}, "notes": ["No barrier was sought between the gas and its adsorbed state."], "run_times": ["a search for a fragment's poses with the learned potential PET-MAD (100 atoms): 128 s on 16 vCPUs (AMD EPYC).", "a search for a step's saddles with the learned potential PET-MAD (100 atoms): 1,403 s on 16 vCPUs (AMD EPYC).", "rev-vdW-DF2 search for a saddle and its ends in our DFT code, with the learned potential PET-MAD choosing the steps (100 atoms): 1,219 s on 16 vCPUs (AMD EPYC).", "rev-vdW-DF2 relaxation of a slab in our DFT code (96 atoms): 58 s on 16 vCPUs (AMD EPYC).", "rev-vdW-DF2 single point on a slab in our DFT code, with a search for lower electronic states, 3 runs (96 to 100 atoms): 30 to 768 s each on 16 vCPUs (AMD EPYC).", "r²SCAN+rVV10 single point on a slab in our DFT code, with a search for lower electronic states, 2 runs (96 to 100 atoms): 206 to 349 s each on 16 vCPUs (AMD EPYC).", "optB88-vdW single point on a slab in our DFT code, with a search for lower electronic states, 2 runs (96 to 100 atoms): 52 to 111 s each on 16 vCPUs (AMD EPYC).", "RPBE single point on a slab in our DFT code, with a search for lower electronic states, 2 runs (96 to 100 atoms): 39 to 100 s each on 16 vCPUs (AMD EPYC).", "searches for saddles and their ends with a learned potential, and not DFT (100 atoms): 16 s on one shared H100.", "rev-vdW-DF2 force constants of an adsorbate by finite differences in our DFT code (100 atoms): 896 s on 16 vCPUs (AMD EPYC)."]}